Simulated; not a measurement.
{"formula": "Ho3SbO3", "space_group": "C2/m", "property": "orbital make-up of the electronic states", "method": {"name": "r²SCAN, with Löwdin's projections of the states", "program": "our DFT code", "known_error": "In our tests on 61 crystals, our DFT code and VASP agreed within 0.05 eV on a centre and 1 point on a share nine times in ten, but another choice of orbitals often changes a share by 10 to 60% of itself, and typically moves a centre by 0.1 eV, or by 0.3 for an early metal's d and 0.7 for a metal's p."}, "notes": ["Our DFT code projects the states on free atoms' orbitals, made orthogonal by Löwdin's method, and our own script averages over energy, so counts and shares are approximate.", "A shell's centre is the mean energy of the middle 80% of its filled states, over all its element's atoms, and its marks are the means around their 10% and 90% points. Its count includes its share of the bonds, so a formally empty shell has one too.", "What a shell has below the lowest energy that is counted, as in the 2s bands of N, O and F, is left out, so its count can be short.", "Energies are from the valence-band top, and states are counted down to −12 eV, or −17 for Sb 5s. A shell may have gaps between its marks, so its centre is a mean and needn't be a level. Weight in a distant band can pull a mark far out, and the centre too.", "The shares of the highest filled and the lowest empty state are means over any states that are degenerate with them. Those within 0.3 eV can differ, since a flatter band nearby can outweigh that state.", "The rest of the states lies in shells that aren't named, such as most elements' outer s, or in no orbital, as between the atoms. Most metals' empty p shells aren't projected on, so their neighbours' counts and shares take in part of that weight.", "The d shell of Ho is wide enough to take in part of the neighbours' states, so its weight in the filled states can be too high.", "These states are calculated without spin–orbit coupling, which would split Sb 5p.", "The remaining notes are on the crystal's structure and ground state.", "Ho is calculated as trivalent, with its 4f electrons held in the core, so their moment and levels are left out. Its PAW file is pslibrary's, regenerated with an added f projector that was set by agreement with VASP.", "The ground state's values with spin–orbit coupling are our DFT code's without it, plus the changes that VASP finds in r²SCAN, since our DFT code can't add it with our PAW files that hold 4f electrons in the core."], "values": {"filled_shells": {"Ho 5d": {"electrons_per_atom": 1.5, "centre_eV": -5.24, "lower_mark_eV": -7.6, "upper_mark_eV": -1.9}, "Sb 5s": {"electrons_per_atom": 1.5, "centre_eV": -9.6, "lower_mark_eV": -10.2, "upper_mark_eV": -7.1}, "Sb 5p": {"electrons_per_atom": 4.0, "centre_eV": -2.55, "lower_mark_eV": -4.5, "upper_mark_eV": -1.2}, "O 2p": {"electrons_per_atom": 4.9, "centre_eV": -5.71, "lower_mark_eV": -6.7, "upper_mark_eV": -4.5}}, "shares_within_0.3_eV_of_the_valence_band_top_percent": {"Sb 5p": 65, "Ho 5d": 27, "O 2p": 5, "Sb 5s": 1, "the rest": 2}, "shares_within_0.3_eV_of_the_conduction_band_bottom_percent": {"Ho 5d": 75, "O 2p": 5, "Sb 5p": 1, "the rest": 19}, "shares_of_the_highest_filled_state_percent": {"Sb 5p": 65, "Ho 5d": 27, "O 2p": 6, "the rest": 1}, "shares_of_the_lowest_empty_state_percent": {"Ho 5d": 73, "O 2p": 5, "the rest": 22}}, "structure": {"cell": {"a": 12.964, "b": 3.83, "c": 11.606, "beta": 118.51}, "sites": [["Ho", "4i", 0.1205, 0, 0.4414], ["Ho", "4i", 0.129, 0, 0.9005], ["Ho", "4i", 0.344, 0, 0.7934], ["Sb", "4i", 0.3806, 0, 0.3189], ["O", "4i", 0.0629, 0, 0.1938], ["O", "4i", 0.3106, 0, 0.5911], ["O", "4i", 0.3374, 0, 0.9862]], "relaxed_in": "r²SCAN", "starting_structure": "a measured one from the Crystallography Open Database"}, "ground_state": {"method": "r²SCAN", "program": "our DFT code", "energy_above_hull_meV_per_atom": 37, "magnetic_order_without_4f_moments": "none"}, "notes_on_the_results": {"notes": ["The remaining notes are on the crystal's structure and ground state.", "At its size, the gap in r²SCAN is typically 20 to 40% too narrow, by our tests, and can be under half the real one."]}, "run_times": {"this_property": ["Our DFT code, r²SCAN single point with density of states (14 atoms, 8×8×8 k-mesh, 16×16×16 k-mesh for the density of states): 2.5 min on 16 vCPUs (AMD EPYC)."]}}